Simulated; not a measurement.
{"formula": "Pd8Ge2As", "space_group": "Immm", "property": "relaxed structure and formation energy", "method": {"name": "r²SCAN", "program": "dft", "known_error": "On alloys and other crystals with few anions or none in our tests, it missed measured formation enthalpies by 0.05 eV per atom and volumes by 1.5% on average. Its competing phases and elements may have used any of our builds. Put on one zero, their energies agreed within 0.13 meV per atom in nine of ten, but about one magnetic run in fifty ended in another state."}, "notes": ["A learned potential took the relaxation's first steps, and DFT finished it. No distortion of lower symmetry was looked for, except any that an order of spins or orbitals brings, so the crystal may be unstable against one.", "The hull is built from a list of measured and predicted phases of these elements, in the same method. Most of those were relaxed by a learned potential and then loosely by DFT, which in a few left the potential's cell as it was.", "In our tests the cohesive energies of 22 transition metals missed by 0.4 eV per atom on average, and a compound carries its elements' errors in proportion.", "The states at the Fermi level are averaged over about 0.1 eV.", "A label such as Pd1 counts that element's sites, in the structure's order."], "structure": {"cell": {"a": 4.025, "b": 7.219, "c": 11.53}, "sites": [["Pd", "4g", 0, 0.3165, 0], ["Pd", "4i", 0, 0, 0.1323], ["Pd", "8l", 0, 0.222, 0.3351], ["Ge", "4j", 0.5, 0, 0.3134], ["As", "2b", 0, 0.5, 0.5]], "relaxed_in": "r²SCAN", "before_relaxation": {"source": "a calculated one from the Alexandria database", "space_group": "Immm", "cell": {"a": 4.073, "b": 7.3, "c": 11.576}, "sites": [["Pd", "4g", 0, 0.3169, 0], ["Pd", "4i", 0, 0, 0.1319], ["Pd", "8l", 0, 0.2222, 0.3353], ["Ge", "4j", 0.5, 0, 0.3122], ["As", "2b", 0, 0.5, 0.5]]}}, "values": {"formation_energy_eV_per_atom": -0.369, "energy_above_hull_meV_per_atom": 69, "cohesive_energy_eV_per_atom": 4.32, "band_gap_eV": 0.0, "states_at_fermi_level_per_eV_per_atom": 0.33, "unenhanced_sommerfeld_coefficient_mJ_per_K2_per_mol_of_atoms": 0.77, "density_g_per_cm3": 10.62, "volume_Å3_per_atom": 15.23, "magnetic_order": "none", "dimensions_of_bonding": 3, "is_polar": false, "nearest_neighbours_Å": {"Pd–As": 2.52, "Pd–Ge": 2.53}, "neighbours": {"Pd1": "2 Ge at 2.53 Å, 7 Pd (1 at 2.65, 2 at 2.75 and 4 at 2.78 Å) and 2 As at 3.04 Å", "Pd2": "2 As at 2.52 Å, 9 Pd at 2.75 to 3.05 Å and 2 Ge at 2.90 Å", "Pd3": "3 Ge (2 at 2.58 and 1 at 2.64 Å), 1 As at 2.76 Å and 8 Pd at 2.78 to 3.21 Å", "Ge": "10 Pd at 2.53 to 2.90 Å", "As": "12 Pd (4 at 2.52, 4 at 2.76 and 4 at 3.04 Å)"}, "lowest_mixture_of_other_formulas": [{"formula": "Pd21Ge8", "space_group": "I4_1/a", "share_of_atoms": 0.527, "formation_energy_eV_per_atom": -0.468, "structure_is_from": "the Materials Project"}, {"formula": "Pd3As", "space_group": "I-4", "share_of_atoms": 0.364, "formation_energy_eV_per_atom": -0.368, "structure_is_from": "the Materials Project"}, {"formula": "Pd2Ge", "space_group": "P-62m", "share_of_atoms": 0.109, "formation_energy_eV_per_atom": -0.522, "structure_is_from": "the Materials Project"}], "energy_above_that_mixture_meV_per_atom": 69}, "notes_on_the_results": {"notes": ["The formation energy is relative to fcc Pd (ferromagnetic in r²SCAN, unlike the real metal; the moments lower that metal by about 10 meV per Pd atom), diamond Ge and black As (not its usual form).", "Another structure of this formula, one from Alexandria in space group C2/m, lies 63 meV per atom below the crystal. That structure has a formation energy of −0.432 eV per atom and 15.2 Å³ per atom, and is listed with 11 atoms in its primitive cell. On its own mesh of k-points, that structure's gap is zero in r²SCAN.", "No lower state came from starting with parallel spins."]}, "run_times": {"relaxation_and_ground_state": ["The learned potential PET-MAD, first guess at the structure, which DFT may not use (11 atoms): 20 s on 4 vCPUs (AMD EPYC).", "r²SCAN single point, 5 runs (11 atoms): from 12 s (189 k-points, light settings) to 36 s (540 k-points) on 4 vCPUs (Intel Xeon), summing to 1.9 min.", "r²SCAN relaxation, 2 runs (11 atoms): 14 s (288 k-points, 6 steps) and 28 s (540 k-points, 5 steps) on 16 vCPUs.", "r²SCAN single point with band energies (11 atoms, 300 k-points, bands at 233 k-points): 15 s on 16 vCPUs (AMD EPYC).", "Together these used 24 vCPU-minutes."]}}